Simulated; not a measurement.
{"formula": "TiV(PO4)3", "space_group": "R3c", "property": "refractive index and optical absorption", "method": {"name": "r²SCAN by independent particles, moved to HSE06's gap, without excitons, local fields, phonons or spin–orbit coupling", "program": "dft", "known_error": "In our tests on 54 crystals with direct gaps over 1.2 eV, it missed the refractive index measured below the gap by 3% on average, while Abbe numbers were about a quarter too high, and absorption near the edge was often only half the measured."}, "notes": ["The onsets share the error of HSE06's gap. In our tests on 25 oxides of early transition metals to which it gave 2 to 4 eV, HSE06 missed the measured gap, mostly an edge of absorption, by 0.4 eV on average, and was usually too wide.", "The remaining notes are on the crystal's structure and ground state.", "The gap in r²SCAN is typically 20 to 30% too narrow, by our tests."], "structure": {"cell": {"a": 8.473, "c": 21.513}, "sites": [["Ti", "6a", 0, 0, 0.0005], ["V", "6a", 0, 0, 0.2225], ["P", "18b", 0.0567, 0.3834, 0.2784], ["O", "18b", 0.0215, 0.1936, 0.5539], ["O", "18b", 0.0417, 0.1936, 0.2698], ["O", "18b", 0.1538, 0.4681, 0.6194], ["O", "18b", 0.1751, 0.4681, 0.3362]], "relaxed_in": "r²SCAN", "starting_structure": "a calculated one from the Materials Project"}, "values": {"refractive_index_at_long_wavelengths": 2.06, "electronic_permittivity": 4.23, "refractive_index_at_589_nm": 2.27, "refractive_index_at_589_nm_by_polarisation": {"across c": 2.3, "along c": 2.2}, "birefringence_at_long_wavelengths": 0.068, "birefringence_at_589_nm": 0.108, "abbe_number": null, "onset_of_direct_absorption_at_1_per_μm_eV": 2.68, "onset_above_band_gap_eV": 0.05, "onset_of_direct_absorption_at_10_per_μm_eV": 2.94, "direct_absorption_at_589_nm_per_μm": 0, "efficiency_of_an_ideal_solar_cell_0.5_μm_thick_by_direct_absorption_percent": 8.9}, "ground_state": {"method": "r²SCAN", "program": "dft", "energy_above_hull_meV_per_atom": 34, "magnetic_order": "none"}, "notes_on_the_results": {"notes": ["Every transition is moved up by 0.98 eV, which makes the least direct gap 2.65 eV, as in HSE06. The band gap in HSE06 is 2.62 eV, and without phonons nothing is absorbed between the two.", "The transition across r²SCAN's least direct gap, at Γ, is weak: its Kane energy 2|p|²/m is 0.07 eV, as a mean over polarisations (0.10 across c and 0.00 along c). That is summed over the 3 transitions within about 0.03 eV of the lowest. The first transition at that point whose mean Kane energy is 1 eV or more lies 2.91 eV higher.", "The polarisations' onsets lie close together: their spread, from where one reaches 1 per μm to where all do, is 0.01 eV.", "Up to 10 eV, the mean ε₂, smoothed, has peaks of 6.8 at 3.4 eV, 3.9 at 5.1 eV, 1.9 at 6.8 eV and 1.4 at 8.8 eV.", "The mean index rises by 0.2825 from 656 to 486 nm, for an Abbe number of 4.5, which doesn't count, since the crystal absorbs at or near those wavelengths.", "Sunlight (AM1.5G) offers 4.8 mA/cm² above the band gap of 2.62 eV, of which a film 500 nm thick on a mirror, with no reflection at its front, absorbs 4.2. With only the radiative loss of a perfect absorber with that gap, a film's efficiency would be 8.9%."]}, "run_times": {"this_property": ["HSE06 single point with band energies (34 atoms, 3×3×3 k-mesh, bands at 4 k-points): 91 s on 16 vCPUs (AMD EPYC).", "r²SCAN single point with independent-particle optics, 2 runs (34 atoms, 50 k-points): 43 s (1 k-point for the optics, 68 empty bands) and 15 min (118 empty bands) on 4 vCPUs (AMD EPYC).", "Together these used 85 vCPU-minutes."]}}